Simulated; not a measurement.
{"formula": "Cu2ZnSiTe2S2", "space_group": "C2", "property": "point defect", "of": {"defect": "S on Te's site"}, "method": {"name": "HSE06 supercell at one k-point, with the atoms held where r²SCAN left them after a search in PBEsol, and corrected for its size", "program": "VASP 6.6.1, with our DFT code for the band gap and the permittivities, and pydefect 0.10.1 for the correction"}, "notes": ["Charges from +2 to −2 were calculated, in a supercell of 48 atoms whose images lie 10.5 Å apart. There, at one mean-value k-point, away from Γ, VASP relaxed 16 defect structures with PBEsol, and then, with r²SCAN, the best at each charge that the defect held. A relaxation stops, often at its first step in the second functional, once it is predicted to gain under 4 meV more in the first or 8 meV in the second, and that gain is counted. One that runs out of steps may have up to 50 meV left. The size correction (after Kumagai and Oba) uses a static permittivity of 10.8 to 11.4 by axis.", "An electron that might trap itself beside it wasn't sought. Only the nearest neighbours are listed, so longer bonds may be left out.", "The remaining notes are on the crystal's structure and ground state.", "r²SCAN puts Cu's and Ag's filled d levels too high, so such a compound's gap is typically 0.6 to 1.1 eV too narrow, and can close."], "structure": {"cell": {"a": 12.405, "b": 5.602, "c": 5.575, "beta": 115.35}, "sites": [["Cu", "4c", 0.2496, 0, 0.3062], ["Zn", "2a", 0, 0.4745, 0], ["Si", "2b", 0, 0.0402, 0.5], ["Te", "4c", 0.1335, 0.7689, 0.871], ["S", "4c", 0.1192, 0.245, 0.383]], "relaxed_in": "r²SCAN", "starting_structure": "a calculated one from the Open Quantum Materials Database"}, "values": {"host_band_gap_eV": 1.78, "stable_charges": [0], "transition_levels": []}, "ground_state": {"method": "r²SCAN", "program": "our DFT code", "energy_above_hull_meV_per_atom": 54, "magnetic_order": "none"}, "notes_on_the_results": {"notes": ["VASP then ran HSE06 on three of the defect's structures and on the perfect cell, with the atoms held. Those are the states that were stable in r²SCAN or might become so, and the hybrid hasn't tested any other charge. The valence-band top is the perfect cell's highest level, moved by r²SCAN's step from its k-point to the true top, and the gap of 1.8 eV is HSE06's by our DFT code. These values leave out spin–orbit coupling, which narrows the ground state's gap by 0.07 eV.", "The defect is neutral at every Fermi level, with no level found in the gap. No positive state was found to be stable in the gap. No negative state was found to be stable in the gap (though the crossing (0/−1) lies only 0.42 eV inside the conduction band).", "Counting from the valence-band top, the study from r²SCAN's energies, in the same gap, has no level in the gap.", "At a charge of 0, it has 1 Si at 2.21 Å, 2 Cu at 2.34 Å and 1 Zn at 2.45 Å, where Te had 1 Si at 2.53 Å, 2 Cu at 2.57 Å and 1 Zn at 2.65 Å."], "on_the_method": {"known_error": "This sort of defect wasn't checked systematically, but donors' levels deeper than 0.1 eV were 0.3 eV from measured ones on average, and anion vacancies' 0.5 eV."}}, "run_times": {"this_property": ["Our DFT code, r²SCAN single point (8 atoms, 48 k-points): 9 s on 4 vCPUs (Intel Xeon 6975P-C).", "Our DFT code, HSE06 single point with band energies (8 atoms, 100 k-points, bands at 3 k-points): 2.0 min on 16 vCPUs (AMD EPYC).", "Our DFT code, r²SCAN single point with band energies (8 atoms, 135 k-points, bands at 4 k-points): 13 s on 4 vCPUs (AMD EPYC).", "Our DFT code, r²SCAN DFPT Γ-point phonons, permittivity and Born charges with their ground state (8 atoms, 128 k-points, further k-points of its own for the field's response): 2.9 min on 4 vCPUs (AMD EPYC 9R45).", "pydefect, finite-size charge corrections, 17 runs: 2 to 4 s each on 4 vCPUs, summing to 42 s.", "Its runs, timed or not, include those on the perfect crystal, and the semilocal search for the defect's structures."]}}